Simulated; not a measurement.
{"material": "amorphous Sc₀.₈Si₀.₂O₁.₁₆N₀.₂₉ on GaN", "family": "amorphous insulators on GaN and silicon carbide", "design": {"channel": "GaN", "host": "Sc", "guest": "Si", "share": 0.2, "nitrogen": 0.2}, "what": "one cell of amorphous Sc₀.₈Si₀.₂O₁.₁₆N₀.₂₉", "formula": "Sc36N14O51Si9", "method": "Quenched from the melt with the learned potential PET-MAD, which also gave the vibrations, and relaxed with its cell in r²SCAN (our DFT code). The gap with vibrations is from one snapshot, so its difference from the gap at rest is noisy. A gap is at Γ. It passes over one filled level for every 20 anions, and up to as many empty ones that are spread over fewer than ten atoms. Our DFT code is version 0.2.0, and VASP is version 6.6.1, in our patched build r10. PET-MAD gives forces in two ways, as the gradient of its energy and by a quicker direct prediction, which needn't agree with it. This cell was quenched with the gradient, and the glasses in the method's own check against measurements with the direct forces. The optical permittivity is from r²SCAN in VASP.", "check_against_measurements": {"summary": "Barriers for holes were compared with 18 photoemission values from three groups, mostly of simple oxides on GaN. A change of insulator within one group's values was 0.63 eV off, against 1.03 eV for predicting no change, but among the metal oxides alone it was hardly better than predicting no change. Barriers for electrons failed the same check (1.6 eV off, no better than no change), and oxynitrides, the interface's own dipole and the other properties are unchecked.", "properties": {"barrier for holes": {"bar": "missed, with an error in a change of 0.63 eV, where 0.5 was allowed and predicting no change gives 1.03", "least_change_taken_as_resolved": "0.65 eV"}}, "failed": {"barrier for electrons": "an error in a change of 1.63 eV, against a bar of 0.50 and 1.60 for predicting no change"}}, "known_limit": "Against 12 measured cases on GaN and SiC, ten of this method's conduction edges were within about 0.8 eV, as often high as low. MgO's was about 3 eV too low, and that of an oxide of Al and Ti 1.5 eV too high. So a change in the barrier for electrons between insulators was no better than predicting none.", "caveats": ["By our own rule, a cell is partly crystallised if its cations' strongest Bragg peak is over half a perfect crystal's. Glassy ones have 0.15 to 0.4 of it, and some lie between.", "The hybrid's gaps of these glasses can miss those of real films by about 2 eV either way. Silica's is 9.9 eV against a measured 8.9 (Afanas'ev and Stesmans, 2000), and MgO's barriers on GaN are 2.3 eV for holes and 0.1 for electrons, against a measured 1.2 and 2.8 (Supardan and colleagues, 2019)."], "quench_ps": 13.8, "partly_crystallised": false, "density_g_cm3": 3.473, "optical_permittivity_zz": 4.385, "gap_ev": {"r2scan": 3.487, "hse06": 4.491, "dielectric_dependent_pbe0": 5.056, "dielectric_dependent_pbe0_with_vibrations": 4.885}, "cations": {"Sc": {"anions_around": 5.722, "median_bond_angstrom": 2.138}, "Si": {"anions_around": 4.0, "median_bond_angstrom": 1.666}}, "largest_force_left_ev_angstrom": 0.031, "structure_from_learned_potential": {"lattice_angstrom": [[11.177, 0.0, 0.0], [0.0, 11.177, 0.0], [0.0, 0.0, 11.177]], "sites_fractional": [["O", 0.6485, 0.649, 0.4132], ["Sc", 0.992, 0.7286, 0.244], ["O", 0.0922, 0.5339, 0.6302], ["N", 0.6382, 0.529, 0.6379], ["Sc", 0.4755, 0.2746, 0.4693], ["O", 0.6493, 0.2481, 0.7887], ["Sc", 0.7169, 0.4379, 0.7934], ["O", 0.3858, 0.9629, 0.9915], ["O", 0.784, 0.336, 0.2656], ["Sc", 0.7005, 0.4109, 0.1301], ["O", 0.4056, 0.6438, 0.0601], ["Si", 0.4113, 0.513, 0.128], ["O", 0.8342, 0.9358, 0.4675], ["Sc", 0.3615, 0.0237, 0.6207], ["O", 0.574, 0.7558, 0.8726], ["O", 0.7485, 0.0908, 0.6345], ["O", 0.9493, 0.1147, 0.5248], ["Sc", 0.9103, 0.9791, 0.8807], ["Sc", 0.1943, 0.0208, 0.0563], ["O", 0.9164, 0.6824, 0.5658], ["O", 0.4642, 0.9596, 0.7624], ["Sc", 0.4801, 0.9275, 0.3802], ["Sc", 0.7504, 0.934, 0.2021], ["O", 0.7918, 0.4726, 0.4702], ["Sc", 0.0964, 0.6878, 0.4955], ["O", 0.2694, 0.4605, 0.7979], ["N", 0.7865, 0.3741, 0.968], ["O", 0.7975, 0.8285, 0.904], ["Sc", 0.8302, 0.291, 0.4759], ["Sc", 0.1017, 0.8875, 0.7215], ["O", 0.4273, 0.3901, 0.6347], ["O", 0.7753, 0.575, 0.1229], ["Si", 0.656, 0.5196, 0.4883], ["N", 0.3749, 0.3975, 0.0365], ["O", 0.6252, 0.2326, 0.1113], ["Sc", 0.181, 0.3269, 0.054], ["O", 0.1369, 0.1047, 0.362], ["Sc", 0.7875, 0.7634, 0.4725], ["N", 0.0031, 0.3417, 0.4202], ["Sc", 0.9607, 0.2987, 0.2466], ["O", 0.6534, 0.2387, 0.4546], ["Sc", 0.6668, 0.1815, 0.2892], ["Sc", 0.3776, 0.5917, 0.8858], ["N", 0.4203, 0.6434, 0.6966], ["O", 0.8481, 0.1503, 0.8383], ["O", 0.4645, 0.2405, 0.2855], ["N", 0.6335, 0.8247, 0.1021], ["Sc", 0.1666, 0.4563, 0.3466], ["Sc", 0.1776, 0.1489, 0.7694], ["O", 0.5377, 0.4549, 0.4302], ["O", 0.0274, 0.7395, 0.8116], ["O", 0.5182, 0.4682, 0.83], ["O", 0.3491, 0.1737, 0.7213], ["Sc", 0.4342, 0.5957, 0.3668], ["Si", 0.864, 0.0114, 0.5883], ["O", 0.8191, 0.037, 0.0443], ["O", 0.4844, 0.1635, 0.9296], ["O", 0.4759, 0.7526, 0.2847], ["O", 0.5497, 0.5149, 0.1836], ["O", 0.0554, 0.5991, 0.345], ["N", 0.8632, 0.1071, 0.2636], ["O", 0.2321, 0.2323, 0.9125], ["Si", 0.3328, 0.7084, 0.5859], ["Sc", 0.3101, 0.1238, 0.3191], ["O", 0.2213, 0.8457, 0.1015], ["O", 0.9974, 0.6862, 0.0692], ["Sc", 0.5456, 0.7956, 0.7011], ["Sc", 0.4008, 0.8287, 0.1289], ["Sc", 0.8921, 0.5574, 0.9853], ["N", 0.2886, 0.6066, 0.4817], ["O", 0.127, 0.2864, 0.6707], ["O", 0.0465, 0.4447, 0.9457], ["O", 0.6215, 0.9864, 0.9236], ["O", 0.2609, 0.3251, 0.4546], ["O", 0.7058, 0.7942, 0.6327], ["Sc", 0.9409, 0.2996, 0.9174], ["Sc", 0.3862, 0.3108, 0.8349], ["Sc", 0.8549, 0.7419, 0.7419], ["Si", 0.7707, 0.2058, 0.7203], ["O", 0.3715, 0.969, 0.2497], ["N", 0.0056, 0.206, 0.0665], ["O", 0.2694, 0.1747, 0.1403], ["Si", 0.4777, 0.0183, 0.896], ["N", 0.8364, 0.3298, 0.6697], ["N", 0.8645, 0.5585, 0.7954], ["O", 0.1821, 0.0258, 0.6351], ["O", 0.0502, 0.829, 0.3846], ["N", 0.9235, 0.9318, 0.7006], ["Sc", 0.1061, 0.5615, 0.8124], ["Sc", 0.438, 0.2361, 0.1068], ["Sc", 0.9939, 0.0006, 0.3623], ["Sc", 0.1042, 0.2172, 0.5023], ["N", 0.4194, 0.0848, 0.4665], ["O", 0.4217, 0.827, 0.5486], ["O", 0.2073, 0.7717, 0.6271], ["O", 0.8131, 0.7786, 0.2792], ["N", 0.1006, 0.9729, 0.8937], ["O", 0.0226, 0.9724, 0.1548], ["Sc", 0.1134, 0.7826, 0.9754], ["Sc", 0.6856, 0.1742, 0.9554], ["O", 0.6267, 0.0017, 0.3022], ["O", 0.2226, 0.6684, 0.899], ["Sc", 0.6562, 0.6785, 0.2118], ["Si", 0.4988, 0.5088, 0.6871], ["Sc", 0.9131, 0.4974, 0.6164], ["Sc", 0.2422, 0.4229, 0.6153], ["Si", 0.6595, 0.8389, 0.9561], ["Si", 0.933, 0.0881, 0.1283], ["O", 0.1046, 0.3964, 0.1971], ["O", 0.3258, 0.5162, 0.2478]]}, "structure_after_r2scan": {"lattice_angstrom": [[10.942, -0.003, 0.075], [-0.003, 10.942, 0.345], [0.075, 0.345, 11.524]], "sites_fractional": [["O", 0.638, 0.6522, 0.4133], ["Sc", 0.0573, 0.7663, 0.2276], ["O", 0.0961, 0.5408, 0.6323], ["N", 0.64, 0.5272, 0.6352], ["Sc", 0.47, 0.27, 0.4538], ["O", 0.6437, 0.2379, 0.7897], ["Sc", 0.7171, 0.4309, 0.7898], ["O", 0.3646, 0.9504, 0.9917], ["O", 0.7991, 0.3243, 0.2609], ["Sc", 0.717, 0.3997, 0.1202], ["O", 0.4117, 0.6488, 0.0683], ["Si", 0.4203, 0.5139, 0.1368], ["O", 0.8278, 0.9364, 0.476], ["Sc", 0.355, 0.0275, 0.6217], ["O", 0.5579, 0.7405, 0.8809], ["O", 0.7382, 0.0833, 0.6434], ["O", 0.9395, 0.1177, 0.5228], ["Sc", 0.9066, 0.962, 0.8816], ["Sc", 0.1752, 0.0716, 0.0339], ["O", 0.9167, 0.6863, 0.562], ["O", 0.4524, 0.9612, 0.7707], ["Sc", 0.4679, 0.926, 0.3817], ["Sc", 0.7419, 0.9259, 0.1985], ["O", 0.7934, 0.4817, 0.4655], ["Sc", 0.1013, 0.6935, 0.4916], ["O", 0.2672, 0.4535, 0.8031], ["N", 0.7759, 0.3475, 0.9588], ["O", 0.7878, 0.8011, 0.9036], ["Sc", 0.8258, 0.2999, 0.4725], ["Sc", 0.1003, 0.8855, 0.7241], ["O", 0.4263, 0.3934, 0.6458], ["O", 0.7885, 0.5699, 0.1026], ["Si", 0.6532, 0.5198, 0.4914], ["N", 0.378, 0.41, 0.0396], ["O", 0.629, 0.2199, 0.1144], ["Sc", 0.1849, 0.3518, 0.0435], ["O", 0.1124, 0.1346, 0.3465], ["Sc", 0.7821, 0.7615, 0.4666], ["N", 0.0067, 0.3489, 0.4178], ["Sc", 0.9832, 0.2765, 0.2564], ["O", 0.6541, 0.2289, 0.4454], ["Sc", 0.6738, 0.1724, 0.2879], ["Sc", 0.399, 0.597, 0.9], ["N", 0.4222, 0.6473, 0.7032], ["O", 0.8532, 0.143, 0.8347], ["O", 0.4571, 0.2425, 0.2809], ["N", 0.6326, 0.8064, 0.1049], ["Sc", 0.1645, 0.4571, 0.3416], ["Sc", 0.1671, 0.1502, 0.768], ["O", 0.5383, 0.4498, 0.4362], ["O", 0.0194, 0.7365, 0.8327], ["O", 0.5233, 0.4645, 0.8299], ["O", 0.3418, 0.1766, 0.7214], ["Sc", 0.4344, 0.5977, 0.3743], ["Si", 0.8549, 0.009, 0.5922], ["O", 0.8232, 0.0246, 0.0394], ["O", 0.476, 0.1564, 0.9366], ["O", 0.4613, 0.7607, 0.2967], ["O", 0.5644, 0.5039, 0.1813], ["O", 0.0821, 0.6188, 0.3393], ["N", 0.8607, 0.0869, 0.2517], ["O", 0.217, 0.2257, 0.9153], ["Si", 0.3354, 0.713, 0.5938], ["Sc", 0.2968, 0.1268, 0.3089], ["O", 0.2138, 0.7956, 0.1375], ["O", 0.9993, 0.7192, 0.0673], ["Sc", 0.5416, 0.803, 0.7094], ["Sc", 0.3933, 0.8261, 0.1438], ["Sc", 0.9056, 0.6081, 0.9712], ["N", 0.2966, 0.6137, 0.494], ["O", 0.1134, 0.2912, 0.6683], ["O", 0.0469, 0.4624, 0.9501], ["O", 0.6121, 0.9701, 0.9269], ["O", 0.2616, 0.3337, 0.4621], ["O", 0.6999, 0.7921, 0.633], ["Sc", 0.9438, 0.3085, 0.9137], ["Sc", 0.3895, 0.3071, 0.8269], ["Sc", 0.8497, 0.7364, 0.7295], ["Si", 0.7676, 0.1983, 0.7219], ["O", 0.3614, 0.9747, 0.249], ["N", 0.0111, 0.2018, 0.0596], ["O", 0.2682, 0.186, 0.1344], ["Si", 0.4663, 0.0107, 0.9019], ["N", 0.83, 0.3257, 0.6614], ["N", 0.8692, 0.5497, 0.7859], ["O", 0.1718, 0.0353, 0.6328], ["O", 0.0661, 0.8469, 0.3876], ["N", 0.9202, 0.9258, 0.7018], ["Sc", 0.1189, 0.5695, 0.8079], ["Sc", 0.4417, 0.2399, 0.1071], ["Sc", 0.9807, 0.0055, 0.3741], ["Sc", 0.1059, 0.2197, 0.5065], ["N", 0.3984, 0.0872, 0.4617], ["O", 0.422, 0.8392, 0.5589], ["O", 0.204, 0.7719, 0.6324], ["O", 0.8132, 0.7793, 0.2834], ["N", 0.1014, 0.9774, 0.8839], ["O", 0.0397, 0.9708, 0.142], ["Sc", 0.1406, 0.7928, 0.977], ["Sc", 0.6893, 0.1711, 0.9567], ["O", 0.6211, 0.9917, 0.3044], ["O", 0.2393, 0.6777, 0.8902], ["Sc", 0.6823, 0.6608, 0.212], ["Si", 0.4997, 0.5121, 0.6907], ["Sc", 0.9177, 0.4945, 0.6177], ["Sc", 0.2431, 0.426, 0.6161], ["Si", 0.6488, 0.8197, 0.9606], ["Si", 0.9346, 0.0786, 0.1214], ["O", 0.1145, 0.3908, 0.1954], ["O", 0.3365, 0.5129, 0.256]]}, "run_times": ["r²SCAN and HSE06 on the channel's crystal in our DFT code (4 atoms): 11 s on 16 vCPUs (Intel Xeon).", "melt and quench of the insulator on the channel with PET-MAD, 10 runs (299 atoms): 839 to 1,743 s each on 16 vCPUs (AMD EPYC, Intel Xeon).", "r²SCAN relaxation of the stack in our DFT code, 10 runs (389 atoms): 345 to 870 s each on 16 vCPUs (AMD EPYC, Intel Xeon).", "melt, quench and vibrations of the glass with PET-MAD, on its energy's gradient, 6 runs (110 atoms): 2,715 to 3,529 s each on 4 vCPUs (AMD EPYC, Intel Xeon).", "r²SCAN relaxation of the glass in our DFT code, 6 runs (110 atoms): 103 to 749 s each on 16 vCPUs (AMD EPYC, Intel Xeon).", "levels of the glass in our DFT code, once with HSE06 and twice with dielectric-dependent PBE0, 6 runs (110 atoms): 242 to 1,121 s each on 16 vCPUs (AMD EPYC, Intel Xeon)."]}